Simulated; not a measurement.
{"formula": "Ag2InBS4", "space_group": "I-4", "property": "point defect", "of": {"defect": "Sn on In's site"}, "method": {"name": "r²SCAN supercell at one k-point, searched from several starting structures in PBEsol, corrected for its size, and set against HSE06's band edges", "program": "VASP 6.6.1, with our DFT code for the band edges and the permittivity, and pydefect 0.10.1 for the correction"}, "notes": ["Charges from +1 to −1 were calculated, in a supercell of 48 atoms whose images lie 10.3 Å apart. There, at one mean-value k-point, away from Γ, VASP relaxed ten defect structures with PBEsol, and then, with r²SCAN, the best at each charge that the defect held. A relaxation stops, often at its first step in the second functional, once it is predicted to gain under 4 meV more in the first or 8 meV in the second, and that gain is counted. One that runs out of steps may have up to 50 meV left. The size correction (after Kumagai and Oba) uses a static permittivity of 9.6 to 10.1 by axis.", "Only the nearest neighbours are listed, so longer bonds may be left out.", "The remaining notes are on the crystal's structure and ground state.", "r²SCAN puts Cu's and Ag's filled d levels too high, so such a compound's gap is typically 0.6 to 1.1 eV too narrow, and can close."], "caution": "Some of these results are doubtful; see the notes after them.", "structure": {"cell": {"a": 5.657, "c": 10.108}, "sites": [["Ag", "2a", 0, 0, 0], ["Ag", "2c", 0, 0.5, 0.25], ["In", "2b", 0, 0, 0.5], ["B", "2d", 0, 0.5, 0.75], ["S", "8g", 0.1993, 0.2954, 0.6437]], "relaxed_in": "r²SCAN", "starting_structure": "a calculated one, made by putting other elements into a structure from the Materials Project or the Crystallography Open Database and relaxing it with the learned potential PET-OMat"}, "values": {"host_band_gap_eV": 2.15, "stable_charges": [1, -1], "further_charges_may_be_stable": true, "transition_levels": [{"charges": "+1/-1", "above_valence_band_eV": 1.47, "below_conduction_band_eV": 0.68}], "formation_energy_with_fermi_level_at_valence_band_top_eV": {"+1": -0.52, "0": 0.97, "-1": 2.42}, "formation_energy_with_fermi_level_in_mid_gap_eV": 0.55, "growth_for_these_energies": {"favours_the_defect": "most", "chemical_potentials_from_elements_at_0_K_eV": {"Sn": -0.82, "In": -1.5}, "in_equilibrium_with": ["the phases into which the crystal would decompose, in its place", "elemental Ag", "solid AgInS₂ from the Materials Project", "solid AgInSnS₄ from the Materials Project"]}, "capture_of_a_carrier": {"charge_before": -1, "captures": "hole", "zero_phonon_line_eV": 1.45, "relaxation_energy_eV": 0.77, "mean_phonon_energy_meV": 16, "huang_rhys_factor": 47.1, "classical_barrier_to_nonradiative_capture_eV": 0.15, "emission_peak_if_radiative_eV": 0.69, "emission_width_at_300_K_eV": 0.48}}, "ground_state": {"method": "r²SCAN", "program": "our DFT code", "energy_above_hull_meV_per_atom": 23, "magnetic_order": "none"}, "notes_on_the_results": {"notes": ["Aligned by the mean electrostatic potential, HSE06's valence-band top lies 0.50 eV below r²SCAN's, and its conduction-band bottom 0.19 eV above r²SCAN's, whose gap is 1.46 eV with the supercell's settings. Unless it is said below, a deep level stays put while those edges move, so its depth changes by that edge's shift.", "The level (+1/−1) takes more than one electron at once, but there the charge 0 lies 0.02 eV higher, so near that a negative U isn't shown.", "At a charge of +1, it has 4 S at 2.45 Å, where In had 4 S at 2.48 Å. At a charge of −1, it has 4 S at 2.60 to 3.11 Å, where In had 4 S at 2.48 Å, and lies 0.4 Å off the site, and one S atom has moved 1.1 Å away from the defect's site.", "These energies put the crystal 23 meV per atom above its competing phases of other formulas, which is within the functional's error, so it is taken as level with them, which narrows the chemical potentials' range or fixes them.", "At a charge of −1 the defect can capture a hole from the valence-band top, which frees 1.45 eV. The atoms then move, by 12.7 amu^½ Å in mass-weighted distance, and give 0.77 eV to phonons, so the emission peaks at 0.69 eV. Of that relaxation, 0.07 eV is the correction for the cell's size, mostly for the ions' polarisation beyond it. The motion and its forces are only those within the cell. By the forces that set off that motion, the phonons' mean energy is 16 meV, and so the Huang–Rhys factor is 47. That makes the band 0.26 eV wide at half its height in the cold, and 0.48 eV at 300 K. The two states' parabolas cross 0.15 eV up, which is the classical barrier to capture without light. Any error in HSE06's gap passes into these energies. This capture is at the level (0/−1), 1.45 eV above the valence-band top and 0.70 eV below the conduction-band bottom. That isn't among the levels above, since the state at a charge of 0 misses being stable by 0.02 eV where it comes nearest. In that state, with one unpaired electron and 84% of the atoms' spin on one Sn and four S, it has 4 S at 2.62 Å, where In had 4 S at 2.48 Å. Stiff modes rule the phonons' mean energy, so the Huang–Rhys factor is a lower bound. In our tests in GaN, this method's emission peaks were 0.15 to 0.9 eV too low.", "These further numbers aren't settled. At a charge of 0 the search for a trapped electron found one that is bound by 0.80 eV, but only 24% of it lies on its leading atom. The distortion that traps the electron costs 0.47 eV, so that its light would peak at 0.87 eV.", "With the Fermi level less than 0.52 eV above the valence-band top its energy is below zero, so it would form until it had pushed the Fermi level back."], "on_the_method": {"known_error": "Twenty donors' levels were 0.15 eV from measured ones on average, but the seven deeper than 0.1 eV were 0.4 off and the worst 1.4; formation energies were 0.5 eV off for Schottky and Frenkel pairs, nearly all in halides, and a like calculation of neutral oxygen vacancies was 0.8 eV off."}}, "run_times": {"this_property": ["Our DFT code, r²SCAN single point (8 atoms, 4×4×4 k-mesh): 4 s on 4 vCPUs (AMD EPYC 9R45).", "Our DFT code, HSE06 single point with band energies (8 atoms, 5×5×5 k-mesh, bands at 2 k-points): 61 s on 16 vCPUs (AMD EPYC).", "Our DFT code, r²SCAN single point with band energies (8 atoms, 5×5×5 k-mesh, bands at 4 k-points): 8 s on 4 vCPUs (AMD EPYC).", "Our DFT code, r²SCAN DFPT Γ-point phonons, permittivity and Born charges with their ground state (8 atoms, 5×5×5 k-mesh, further k-points of its own for the field's response): 37 s on 16 vCPUs (AMD EPYC).", "pydefect, finite-size charge corrections, 16 runs: 2 to 3 s each on 4 vCPUs, summing to 33 s.", "Its runs, timed or not, include those on the perfect crystal, and any on an element, but not those behind its hull of competing phases."]}}